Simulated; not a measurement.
{"formula": "Eu2SiO3Cl2", "space_group": "I4/m", "property": "magnetic ground state among collinear orders", "method": {"name": "r²SCAN", "program": "dft", "known_error": "On compounds whose moments are Eu's in our tests, it told rightly whether a magnet has a net moment or is an antiferromagnet in 40 of 65, gave a net moment to 25 of the 51 antiferromagnets, and gave moments to all 6 that have no magnetic order. Its competing phases and elements may have used one too. Put on one zero, their energies agreed within 0.13 meV per atom in nine of ten, but about one magnetic run in fifty ended in another state."}, "notes": ["The moments are spins alone, and a site's is that within a sphere whose radius is about 0.4 of its atom's shortest bond.", "r²SCAN can make the volume of a compound of divalent Eu 5% too small.", "r²SCAN puts europium's filled 4f states too high, so the real gap may be much wider than r²SCAN's."], "caution": "Some of these results are doubtful; see the notes after them.", "structure": {"cell": {"a": 11.147, "c": 9.49}, "sites": [["Eu", "16i", 0.082, 0.2503, 0.2274], ["Si", "8h", 0.3171, 0.4042, 0], ["O", "8h", 0.3357, 0.5512, 0], ["O", "16i", 0.1282, 0.7542, 0.353], ["Cl", "4d", 0, 0.5, 0.25], ["Cl", "4e", 0, 0, 0.204], ["Cl", "8h", 0.1012, 0.7491, 0]], "relaxed_in": "r²SCAN", "starting_structure": "a measured one from the Crystallography Open Database"}, "values": {"magnetic_order": "ferromagnetic", "kind_of_order_is_decided_in_this_method": true, "net_moment_μB_per_formula_unit": 14.0, "magnetisation_T": 1.11, "site_moments_μB": {"Eu": 6.76}, "list_of_orders": [{"order": "parallel spins", "energy_meV_per_magnetic_atom": 0}, {"order": "spins opposed in none of the Eu–Eu pairs at 3.77 Å, half at 4.16 Å, none at 5.17 Å, all at 5.87 Å and half at 5.99 Å", "energy_meV_per_magnetic_atom": 1.0}, {"order": "spins opposed in 1/4 of the Eu–Eu pairs at 3.77 Å, 1/4 at 4.16 Å, 1/4 at 5.17 Å, 1/4 at 5.87 Å and 1/4 at 5.99 Å", "energy_meV_per_magnetic_atom": 1.2}, {"order": "spins opposed in none of the Eu–Eu pairs at 3.77 Å, all at 4.16 Å, none at 5.17 Å, none at 5.87 Å and all at 5.99 Å", "energy_meV_per_magnetic_atom": 1.6}]}, "ground_state": {"method": "r²SCAN", "program": "dft", "energy_above_hull_meV_per_atom": 0}, "notes_on_the_results": {"notes": ["By their coarse meshes of k-points, the list's energies can be several meV off.", "The pairs that Cl bridges at over 140° are Eu–Cl–Eu at 5.86 to 6.30 Å (145 to 172°).", "This is the lowest state found from 28 collinear starts. The list's distances and energies, per Eu, are from rougher runs with fewer k-points, on the structure relaxed from parallel spins. With the full k-points, and relaxed only where that promised a gain, the best other state lies 1.0 meV per Eu higher. The list leaves out further states, from +1.7 up."]}}